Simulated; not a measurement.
{"film": "amorphous InGaZnO₄", "defect": "one added H", "method": "Plane-wave PAW DFT in VASP 6.6.1, with the potentials In_d, Ga_d_GW, Zn, O and H, at 450 eV, in a periodic amorphous cell of about 72 metal atoms, made self-consistent at the one k-point (¼, ¼, ¼). Each run begins with a rough one in PBEsol, which in a charged cell gives a BRMIX warning, as it starts from neutral atoms. Every run is a single point at a structure that r²SCAN relaxed in our DFT code, in a cell that a learned potential had quenched. A defect's structure is a minimum from a search about one site. It needn't be the lowest there, nor its charge the stable one. The cell has one defect for about 100 O, and a uniform background cancels any charge. Its O are matched to the perfect film's by the least movement, which also names any vacant site, and a distance from the defect is from the nearest of that site and its H. r²SCAN and LAK are meta-GGAs, and HSE06 is a screened hybrid. A quadrupole coupling, as NMR sees it, is C_Q = eQV_zz/h, where V_zz is the largest principal value in size of the electric field gradient at the nucleus, with the atoms at rest and no spin. η is that tensor's asymmetry, from 0 to 1, and near 1 the sign of C_Q means little. Q is 2.85783 for ²H, −25.58 for ¹⁷O, 772 for ¹¹⁵In, 107 for ⁷¹Ga and 122 for ⁶⁷Zn, in mb (Pyykkö, Mol. Phys. 116, 1328, 2018), the last good to 8%. The cores are frozen, so their polarisation is left out. The atoms described are any H, any hydroxyl's O, the nearest metal to any H on metal and, where electrons are trapped, the nearby metal or pair of metals whose spheres gain most s electrons in r²SCAN. Beside an H, those must also match the metals that hold the electrons in our DFT code. If that leaves no O or no metal, the most changed one is added, which is that within 4 Å whose 1s level the defect moves most, up or down. In, Ga and Zn count as bonded to O within 2.65, 2.35 and 2.5 Å, and to H within 2.45, 2.2 and 2.25, and H to O within 1.3.", "film's_making": "The film is modelled by 8 cubic, periodic and stoichiometric cells of 168 atoms, with no surface and no hydrogen of their own. A learned potential cooled each from a melt, at 10 K/ps from 1,900 to 700 K, at no pressure. r²SCAN relaxed the cells to zero pressure, though a cube keeps a shear stress of about 1 GPa, and aged them: it put a vacancy (neutral, and +2) or a proton at each O, or a hydride beside each metal atom, relaxed, undid that and relaxed again, and kept any form that was over 0.04 eV lower with no O–O or metal–metal bond. A wider search can still find lower ones. A sputtered or ALD film isn't made so, and its structure may differ.", "known_errors": "Against PySCF's r²SCAN with all electrons in 11 small molecules, the gradients at In, Ga and Zn were on average 10 to 12% too small with the usual potentials, and 2 to 4% with semicore ones, which free the next s and p shells. With either they were about 4% too small at O, and 3% too large at H. In four cells of amorphous InGaZnO₄, semicore potentials raised In's by 10%, Ga's by 9% and Zn's by 4%. No value here is corrected for that. In five defects' cells with the usual potentials, a cutoff of 600 eV or four k-points moved an element's in r²SCAN by under 1% on average. No larger cell was tried, and no second code has repeated a film.", "lab_check": "Against seven measured couplings of Zn, Ga and O in crystalline oxides and hydroxides, r²SCAN's median miss was 20%, which misses our bar of 15%, LAK's 20% and HSE06's 18%. r²SCAN's were 20 to 26% too small at three Ga, 43% at the one Zn, and up to 17% too large at three O. With semicore potentials, which we tried afterwards, its median miss was 18%. We found none at In or H, or in a film.", "series": "Quadrupole couplings: added H atoms in amorphous InGaZnO₄", "cell": {"name": "cell 3, site 113, from a later search", "atoms_with_no_defect": "In24 Ga24 Zn24 O96", "side_Å": 12.92, "film's_density_g/cm³": 5.84}, "charge": "+1", "hydrogen_is": "a hydroxyl", "atoms_within_4_Å_of_the_defect_or_described_below,_by_their_numbers_in_this_cell,_xyz_in_Å": "H 168: 0.00 0.00 0.00; O 130: 0.92 -0.21 0.29; O 118: -1.67 -0.09 -0.13; Ga 25: 1.10 -1.95 1.00; Ga 43: -1.80 -0.98 1.44; O 135: 0.09 2.42 1.14; In 7: 2.09 1.60 0.84; O 114: 0.13 0.65 -2.69; In 12: -1.90 -1.19 -1.75; O 165: -0.76 -2.48 1.19; O 131: -1.15 0.04 2.85; Ga 42: -1.09 1.91 2.37; Ga 46: 1.05 2.16 -2.34; O 163: 1.50 -1.48 2.70; Zn 58: 1.16 -0.98 -3.13; O 113: 2.60 1.87 -1.38; O 92: 2.69 -1.07 -2.06; O 133: 3.64 0.15 0.47; O 122: -0.37 -2.22 -2.93; In 9: 0.84 0.25 3.69; O 125: 1.93 -3.31 0.14; Ga 40: 3.65 0.31 -1.38; O 148: 2.30 1.45 2.92", "about_this_form": ["The film doesn't go back once this defect is undone, so its changes include a lasting rearrangement."], "nuclei": [{"nucleus": "²H of atom 168", "is": "a hydroxyl's H", "neighbours_(and_how_many_O_each_metal_has)": "nearest O at 0.992 and 1.67 Å; its O has Ga at 1.88 Å (4 O), In at 2.23 Å (6 O)", "C_Q_MHz": {"r²SCAN": 0.208, "LAK": 0.206, "HSE06": 0.209}, "η": {"r²SCAN": 0.09, "LAK": 0.09, "HSE06": 0.09}}, {"nucleus": "¹⁷O of atom 130", "is": "a hydroxyl's O", "neighbours_(and_how_many_O_each_metal_has)": "Ga at 1.88 Å (4 O), In at 2.23 Å (6 O); H at 0.992 Å", "from_the_defect_Å": 0.99, "in_the_perfect_film": "Ga at 1.86 Å (4 O), Ga at 2.04 Å (5 O), In at 2.15 Å (6 O)", "moved_from_there_Å": 1.28, "in_the_perfect_film_in_r²SCAN": {"C_Q_MHz": -4.12, "η": 0.93}, "C_Q_MHz": {"r²SCAN": 6.53, "LAK": 6.38, "HSE06": 6.69}, "η": {"r²SCAN": 0.5, "LAK": 0.58, "HSE06": 0.48}}, {"nucleus": "¹¹⁵In of atom 7", "is": "the most changed metal within 4 Å", "neighbours": "O at 2.09, 2.15, 2.18, 2.20, 2.23 and 2.30 Å; nearest metal Ga at 3.01 Å", "from_the_defect_Å": 2.77, "in_the_perfect_film": "O at 2.07, 2.12, 2.12, 2.21 and 2.24 Å; nearest metal Ga at 3.03 Å", "moved_from_there_Å": 0.35, "in_the_perfect_film_in_r²SCAN": {"C_Q_MHz": 281, "η": 0.21}, "C_Q_MHz": {"r²SCAN": -112, "LAK": -110, "HSE06": -118}, "η": {"r²SCAN": 0.97, "LAK": 0.97, "HSE06": 0.97}}], "other_atoms_within_4_Å": {"columns": "the atom (and its neighbours), its distance from the defect in Å, C_Q in MHz in the perfect film in r²SCAN, the same here in r²SCAN, LAK and HSE06, and η here in r²SCAN", "rows": ["O 118 (InGa, was In2Ga) 1.67 3.33 5.34 5.04 5.54 0.94", "Ga 25 (4 O) 2.45 24.6 -25.0 -25.2 -26.2 0.83", "Ga 43 (4 O, was 5 O) 2.50 -21.3 -14.9 -14.8 -15.5 0.81", "O 135 (InGaZn) 2.68 -5.57 -4.91 -4.70 -5.07 0.91", "O 114 (GaZn2, was InGaZn2) 2.77 -3.41 -3.73 -3.49 -3.87 0.52", "In 12 (4 O, was 6 O) 2.84 401 -431 -424 -459 0.24", "O 165 (Ga3) 2.86 5.02 5.03 4.66 5.23 0.14", "O 131 (In2Ga2) 3.07 -1.78 -1.47 -1.29 -1.61 0.82", "Ga 42 (4 O) 3.23 -30.3 -31.8 -32.0 -33.4 0.74", "Ga 46 (4 O) 3.35 30.0 27.8 27.7 28.9 0.66", "O 163 (In2Ga) 3.43 5.33 5.08 4.62 5.35 0.55", "Zn 58 (4 O) 3.48 18.4 16.3 16.6 16.5 0.76", "O 113 (InGa2) 3.49 4.11 3.45 3.25 3.60 0.76", "O 92 (InGaZn) 3.55 5.57 6.05 5.62 6.25 0.39", "O 133 (InGa2) 3.67 5.44 5.65 5.27 5.88 0.59", "O 122 (InGaZn2) 3.69 -1.55 2.18 1.93 2.35 0.71", "In 9 (5 O) 3.80 115 -131 -128 -139 0.91", "O 125 (InGaZn, was InGaZn2) 3.83 3.95 4.62 4.24 4.87 0.78", "Ga 40 (4 O) 3.91 16.4 13.3 13.3 13.8 0.41", "O 148 (In2Ga) 3.99 5.19 5.28 4.85 5.54 0.36"]}, "run_times": ["r²SCAN ground state, with core levels and field gradients, in VASP, 2 runs (168 to 169 atoms): 440 to 699 s each on 16 vCPUs (AMD EPYC, Intel Xeon).", "LAK ground state, with core levels and field gradients, in VASP (169 atoms): 595 s on 16 vCPUs (Intel Xeon).", "HSE06 ground state, with core levels and field gradients, in VASP (169 atoms): 2,349 s on 16 vCPUs (Intel Xeon)."]}